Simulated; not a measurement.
{"formula": "Sr2Fe2O5", "space_group": "Ima2", "property": "altermagnetism and spin splitting", "method": {"name": "r²SCAN+U (U = 2.5 eV on Fe)", "program": "dft", "known_error": "Its classing of a given order agreed with a second analysis for all 137 antiferromagnets in our tests, so it is as sure as the calculated order and structure."}, "notes": ["The remaining notes are on the crystal's structure and ground state.", "In our tests on oxides, the gap in r²SCAN with a U missed measured ones by 0.5 eV on average, and was about as often too wide as too narrow.", "r²SCAN+U can choose the wrong magnetic order, or give one to a crystal that really has none."], "structure": {"cell": {"a": 15.473, "b": 5.708, "c": 5.543}, "sites": [["Sr", "8c", 0.1087, 0.017, 0], ["Fe", "4a", 0, 0, 0.4953], ["Fe", "4b", 0.25, 0.5683, 0.0356], ["O", "4b", 0.25, 0.6408, 0.3698], ["O", "8c", 0.0086, 0.7474, 0.2468], ["O", "8c", 0.1397, 0.0514, 0.4808]], "relaxed_in": "r²SCAN+U (U = 2.5 eV on Fe)", "starting_structure": "a calculated one from the Materials Project"}, "values": {"is_altermagnet": false, "largest_spin_moment_within_a_sphere_μB": 3.89, "best_other_order_less_best_altermagnet_meV_per_magnetic_atom": -32}, "measured": ["Measured on Sr2Fe2O5 (Pnma): ordered moment 4.5 μB (for Fe, 77 K)."], "ground_state": {"method": "r²SCAN+U", "program": "dft", "energy_above_hull_meV_per_atom": 0, "magnetic_order": "antiferromagnetic"}, "notes_on_the_results": {"notes": ["In the calculated order, spins are opposed in all of the Fe2–Fe2 pairs at 3.46 Å and in all of the Fe1–Fe2 pairs at 3.89 Å. An element's sites are numbered as they come in the structure. The real crystal's pattern can be another.", "It isn't an altermagnet, since a translation takes one spin's atoms to the other's, which makes the two spins' bands the same at every k-point. Of the orders that were searched, the best altermagnet lies 32 meV per Fe higher. That compares the best order of each sort on the structure and k-points of the search's rougher runs, and so leaves out what each gains by relaxing."]}}